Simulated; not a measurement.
{"formula": "Ba3Mn2Ge4O14", "space_group": "C2", "property": "Bader charges", "method": {"name": "r²SCAN+U (U = 1.7 eV on Mn), with Bader's analysis of the density", "program": "our DFT code", "known_error": "In our tests on over 100 crystals, our DFT code's and VASP's mean charges of an element differed by 0.01 e in the median, and by about 0.3 e at most, in perchlorates, where our DFT code's match a calculation with all the electrons."}, "notes": ["Sites are numbered by element in the order of the structure's list, and are given only where an element's atoms differ by 0.05 e or more.", "A Bader charge is not an oxidation state: in a salt it's usually smaller, and in an alloy it also counts how the atoms share the space.", "Our own script averages the atoms' charges, and gives any maximum of the density on a bond between two like atoms of a non-metal or metalloid to those atoms.", "The remaining notes are on the crystal's structure and ground state.", "In our tests on oxides, the gap in r²SCAN with a U missed measured ones by 0.5 eV on average, and was about as often too wide as too narrow.", "r²SCAN+U can choose the wrong magnetic order, or give one to a crystal that really has none."], "caution": "The crystal's structure or ground state is in some doubt; see the notes after the results.", "values": {"mean_charges_e": {"Ba": 1.65, "Mn": 1.84, "Ge": 2.43, "O": -1.31}, "charges_of_unlike_sites_e": {"O1": -1.22, "O2": -1.29, "O3": -1.33, "O4": -1.32, "O5": -1.34, "O6": -1.34, "O7": -1.35}, "mean_basin_volumes_Å3": {"Ba": 24.0, "Mn": 8.3, "Ge": 8.0, "O": 15.2}}, "structure": {"cell": {"a": 15.162, "b": 8.155, "c": 5.404, "beta": 93.54}, "sites": [["Ba", "2a", 0, 0, 0], ["Ba", "4c", 0.2044, 0.6716, 0.9851], ["Mn", "2a", 0, 0.4705, 0], ["Mn", "2b", 0, 0.6573, 0.5], ["Ge", "4c", 0.1267, 0.349, 0.4575], ["Ge", "4c", 0.1667, 0.9653, 0.5107], ["O", "4c", 0.0566, 0.6354, 0.2015], ["O", "4c", 0.059, 0.2946, 0.2004], ["O", "4c", 0.088, 0.8471, 0.6449], ["O", "4c", 0.0942, 0.4916, 0.6705], ["O", "4c", 0.1557, 0.1685, 0.6333], ["O", "4c", 0.1747, 0.9644, 0.1961], ["O", "4c", 0.2294, 0.4084, 0.3301]], "relaxed_in": "r²SCAN+U (U = 1.7 eV on Mn)", "starting_structure": "a guess, made by putting other elements into another crystal's structure, and relaxing or resizing it with learned potentials"}, "ground_state": {"method": "r²SCAN+U", "program": "our DFT code", "energy_above_hull_meV_per_atom": 0, "magnetic_order": "ferromagnetic", "kind_of_order_is_decided_in_this_method": false}, "notes_on_the_results": {"notes": ["The remaining notes are on the crystal's structure and ground state.", "The magnetic order is undecided, since the lowest states are too close to rank with confidence.", "The gap depends on the order: in r²SCAN+U and on the same k-points, another state, with opposed spins and no net moment, has a gap that is 0.13 eV wider."]}, "run_times": {"this_property": ["Our DFT code, r²SCAN+U single point with Bader charges (23 atoms, 144 k-points, spin-polarised): 1.9 min on 16 vCPUs (AMD EPYC)."]}}